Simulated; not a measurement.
{"formula": "BaHI3O9", "space_group": "P2_1/c", "property": "point defect", "of": {"defect": "O vacancy", "site": ["O", "4e", 0.2329, 0.6277, 0.4874]}, "method": {"name": "r²SCAN supercell at one k-point, searched from several starting structures in PBEsol, corrected for its size, and set against HSE06's band edges", "program": "VASP 6.6.1, with our DFT code for the band edges and the permittivity, and pydefect 0.10.1 for the correction", "known_error": "Seven anion vacancies' levels were 0.6 eV from measured ones on average; formation energies were 0.5 eV off for Schottky and Frenkel pairs, nearly all in halides, and a like calculation of neutral oxygen vacancies was 0.8 eV off."}, "notes": ["The remaining notes are on the crystal's structure and ground state.", "The gap in r²SCAN is typically 20 to 30% too narrow, by our tests.", "With spin–orbit coupling a gap in r²SCAN is usually too narrow, so it needn't be nearer the real one than the gap without."], "caution": "Some of these results are doubtful; see the notes after them.", "structure": {"cell": {"a": 7.793, "b": 8.038, "c": 13.849, "beta": 92.76}, "sites": [["Ba", "4e", 0.1513, 0.2041, 0.001], ["H", "4e", 0.2817, 0.6635, 0.6759], ["I", "4e", 0.0299, 0.5095, 0.2318], ["I", "4e", 0.3219, 0.6696, 0.9667], ["I", "4e", 0.4335, 0.2054, 0.2715], ["O", "4e", 0.0071, 0.1889, 0.6701], ["O", "4e", 0.0527, 0.5469, 0.6526], ["O", "4e", 0.1623, 0.1031, 0.3287], ["O", "4e", 0.1804, 0.5526, 0.0415], ["O", "4e", 0.2329, 0.6277, 0.4874], ["O", "4e", 0.3375, 0.7019, 0.7367], ["O", "4e", 0.3378, 0.1005, 0.8045], ["O", "4e", 0.4031, 0.2152, 0.1421], ["O", "4e", 0.485, 0.1758, 0.4524]], "relaxed_in": "r²SCAN", "starting_structure": "a measured one from the Crystallography Open Database"}, "values": {"host_band_gap_eV": 4.74, "stable_charges": [2, 1, 0], "further_charges_may_be_stable": true, "transition_levels": [{"charges": "+2/+1", "above_valence_band_eV": 1.61, "below_conduction_band_eV": 3.12}, {"charges": "+1/0", "above_valence_band_eV": 1.67, "below_conduction_band_eV": 3.07}], "formation_energy_with_fermi_level_at_valence_band_top_eV": {"+2": -1.73, "+1": -0.11, "0": 1.56}, "formation_energy_with_fermi_level_in_mid_gap_eV": 1.56, "growth_for_these_energies": {"chemical_potentials_from_elements_at_0_K_eV": {"O": 0.0}, "in_equilibrium_with": ["solid H₂O from the Materials Project", "solid Ba(IO₃)₂ from the Materials Project"]}, "unpaired_electrons": {"+2": 0, "+1": 1, "0": 0}, "capture_of_a_carrier": {"charge_before": 1, "captures": "electron", "zero_phonon_line_eV": 3.07, "relaxation_energy_eV": 0.85, "mean_phonon_energy_meV": 57, "huang_rhys_factor": 15.0, "classical_barrier_to_nonradiative_capture_eV": 1.44, "emission_peak_if_radiative_eV": 2.21, "emission_width_at_300_K_eV": 0.58}}, "ground_state": {"method": "r²SCAN", "program": "our DFT code", "energy_above_hull_meV_per_atom": 0, "magnetic_order": "none"}, "notes_on_the_results": {"notes": ["Charges from +2 to −2 were calculated, in a supercell of 112 atoms whose images lie 11.2 Å apart. There, at one mean-value k-point, away from Γ, VASP relaxed twelve defect structures with PBEsol, and then, with r²SCAN, the best at each charge that the defect held. A relaxation stops, often at its first step in the second functional, once it is predicted to gain under 4 meV more in the first or 8 meV in the second, and that gain is counted. One that runs out of steps may have up to 50 meV left. The size correction (after Kumagai and Oba) uses a static permittivity of 9.0 to 11.4 by axis. Of three sites it is on the one that is lowest at a charge of +2, by 0.09 and 0.16 eV in PBEsol. Its other charges were started only there, and on another site its levels may differ. Of the nine sites that O has, only three were calculated.", "Aligned by the mean electrostatic potential, HSE06's valence-band top lies 0.58 eV below r²SCAN's, and its conduction-band bottom 0.32 eV above r²SCAN's, whose gap is 3.84 eV with the supercell's settings. These values leave out spin–orbit coupling, which narrows the ground state's gap by 0.11 eV. Unless it is said below, a deep level stays put while those edges move, so its depth changes by that edge's shift.", "At a charge of +2, its nearest I (at first 1.80 Å away) moves about 0.5 Å outwards. At a charge of +1, with one unpaired electron and 88% of the atoms' spin on one I and two O, its nearest I (at first 1.80 Å away) moves about 0.1 Å outwards. At a charge of 0, its nearest I (at first 1.80 Å away) moves about 0.05 Å inwards. At a charge of −2, one O atom nearby moves 3.5 Å, into the empty site (so that the vacancy is then on that atom's site), and then has 1 H at 0.98 Å.", "By these energies the crystal can't form from H₂, I₂ and O₂ at 1000 K and 1 bar (−0.71 eV for H, −1.06 eV for I and −1.10 eV for O), so the growth that needs the least of those gases is taken, whether or not it is the best.", "At a charge of +1 the defect can capture an electron from the conduction-band bottom, which frees 3.07 eV. The atoms then move, by 4.2 amu^½ Å in mass-weighted distance, and give 0.85 eV to phonons, so the emission peaks at 2.21 eV. Of that relaxation, 0.27 eV is the correction for the cell's size, mostly for the ions' polarisation beyond it. The motion and its forces are only those within the cell. By the forces that set off that motion, the phonons' mean energy is 57 meV, and so the Huang–Rhys factor is 15. That makes the band 0.52 eV wide at half its height in the cold, and 0.58 eV at 300 K. The two states' parabolas cross 1.4 eV up, which is the classical barrier to capture without light. Any error in HSE06's gap passes into these energies. Stiff modes rule the phonons' mean energy, so the Huang–Rhys factor is a lower bound. The electron is taken from its band's edge, though by this method it first traps itself in this crystal, by 1.25 eV, which would lower the zero-phonon line by as much. In our tests in GaN, this method's emission peaks were 0.15 to 0.9 eV too low.", "At a charge of −2, but for the move of the conduction-band bottom to HSE06's, electrons are bound hardly more deeply than in the perfect crystal, if at all, and may lie on the host. So that charge isn't counted. Whether a charge more negative than 0 is stable isn't known, since that turns on an energy that this method can't give.", "These numbers aren't settled, and are only for information. With the Fermi level at the valence-band top, the formation energy came out at 5.23 eV at a charge of −1 and 7.83 eV at −2. Counted from the valence-band top, the runs put the level (0/−2) at 3.13 eV.", "With the Fermi level less than 0.86 eV above the valence-band top its energy is below zero, so it would form until it had pushed the Fermi level back.", "The charge +1 is stable by only 0.03 eV, which is within this method's error, so it may not be stable at all. At a charge of −2 the vacancy has moved from the site that is named to a neighbouring one, which may be of another kind. Only the nearest neighbours are listed, so longer bonds may be left out. HSE06 often makes so wide a gap too narrow, by a few tenths of an eV or, in the widest, by over 2 eV, so levels may lie further from one edge or both than is given, and one just inside the true gap may be missed. The edges' error also passes into the formation energies of charged states, and of those with a shallow or localised carrier.", "The remaining notes are on the crystal's structure and ground state.", "The ground state's band edges weren't searched for again with spin–orbit coupling, so its gap with that may be too wide."]}, "run_times": {"this_property": ["Our DFT code, r²SCAN single point (56 atoms, 12 k-points): 9 s on 16 vCPUs (AMD EPYC).", "Our DFT code, HSE06 single point with band energies (56 atoms, 8 k-points, bands at 2 k-points): 4.8 min on 32 vCPUs (AMD EPYC).", "Our DFT code, r²SCAN single point with band energies (56 atoms, 24 k-points, bands at 4 k-points): 20 s on 16 vCPUs (AMD EPYC).", "Our DFT code, r²SCAN DFPT Γ-point phonons, permittivity and Born charges with their ground state (56 atoms, 12 k-points, further k-points of its own for the field's response): 9.4 min on 16 vCPUs (Intel Xeon).", "pydefect, finite-size charge corrections, 15 runs: 2 to 4 s each on 4 vCPUs, summing to 43 s.", "Its runs, timed or not, include those on the perfect crystal, and any on an element, but not those behind its hull of competing phases."]}}